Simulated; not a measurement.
{"material": "amorphous Y₀.₈Al₀.₂O₁.₅ on 4H-SiC", "family": "amorphous insulators on GaN and silicon carbide", "design": {"channel": "4H-SiC", "host": "Y", "guest": "Al", "share": 0.2, "nitrogen": 0}, "what": "one cell of amorphous Y₀.₈Al₀.₂O₁.₅", "formula": "Al8Y32O60", "method": "Quenched from the melt with the learned potential PET-MAD, which also gave the vibrations, and relaxed with its cell in r²SCAN (our DFT code). The gap with vibrations is from one snapshot, so its difference from the gap at rest is noisy. A gap is at Γ. It passes over one filled level for every 20 anions, and up to as many empty ones that are spread over fewer than ten atoms. The optical permittivity is from r²SCAN in VASP.", "check_against_measurements": {"summary": "Barriers for holes were compared with 18 photoemission values from three groups, mostly of simple oxides on GaN. A change of insulator within one group's values was 0.63 eV off, against 1.03 eV for predicting no change, but among the metal oxides alone it was hardly better than predicting no change. Barriers for electrons failed the same check (1.6 eV off, no better than no change), and oxynitrides, the interface's own dipole and the other properties are unchecked.", "properties": {"barrier for holes": {"bar": "missed, with an error in a change of 0.63 eV, where 0.5 was allowed and predicting no change gives 1.03", "least_change_taken_as_resolved": "0.65 eV"}}, "failed": {"barrier for electrons": "an error in a change of 1.63 eV, against a bar of 0.50 and 1.60 for predicting no change"}}, "known_limit": "Against 12 measured cases on GaN and SiC, ten of this method's conduction edges were within about 0.8 eV, as often high as low. MgO's was about 3 eV too low, and that of an oxide of Al and Ti 1.5 eV too high. So a change in the barrier for electrons between insulators was no better than predicting none.", "caveats": ["By our own rule, a cell is partly crystallised if its cations' strongest Bragg peak is over half a perfect crystal's. Glassy ones have 0.15 to 0.4 of it, and some lie between.", "The hybrid's gaps of these glasses can miss those of real films by about 2 eV either way. Silica's is 9.9 eV against a measured 8.9 (Afanas'ev and Stesmans, 2000), and MgO's barriers on GaN are 2.3 eV for holes and 0.1 for electrons, against a measured 1.2 and 2.8 (Supardan and colleagues, 2019)."], "quench_ps": 13.8, "partly_crystallised": false, "density_g_cm3": 4.647, "optical_permittivity_zz": 3.546, "gap_ev": {"r2scan": 4.432, "hse06": 5.423, "dielectric_dependent_pbe0": 6.451, "dielectric_dependent_pbe0_with_vibrations": 6.2}, "cations": {"Al": {"anions_around": 4.125, "median_bond_angstrom": 1.768}, "Y": {"anions_around": 6.375, "median_bond_angstrom": 2.288}}, "largest_force_left_ev_angstrom": 0.049, "structure_from_learned_potential": {"lattice_angstrom": [[11.327, 0.0, 0.0], [0.0, 11.327, 0.0], [0.0, 0.0, 11.327]], "sites_fractional": [["Y", 0.333, 0.8554, 0.4394], ["Y", 0.5649, 0.6759, 0.8214], ["O", 0.4465, 0.2637, 0.1406], ["Al", 0.1617, 0.3802, 0.5238], ["Al", 0.6085, 0.8833, 0.2642], ["O", 0.8235, 0.1391, 0.0966], ["Y", 0.8876, 0.1966, 0.5979], ["Al", 0.5566, 0.9384, 0.9896], ["O", 0.6234, 0.3651, 0.9726], ["O", 0.0361, 0.2905, 0.5076], ["Y", 0.367, 0.0932, 0.2129], ["O", 0.5796, 0.0784, 0.9244], ["Y", 0.5576, 0.3114, 0.7923], ["Y", 0.7888, 0.473, 0.9523], ["O", 0.1321, 0.1766, 0.9669], ["O", 0.3657, 0.5161, 0.2153], ["O", 0.4668, 0.9703, 0.5936], ["Y", 0.6218, 0.2043, 0.0834], ["O", 0.7619, 0.827, 0.2074], ["O", 0.8543, 0.1501, 0.3848], ["Y", 0.0923, 0.32, 0.1079], ["Y", 0.097, 0.7887, 0.9094], ["Y", 0.873, 0.9474, 0.0826], ["O", 0.6533, 0.6348, 0.4921], ["O", 0.0574, 0.7435, 0.2833], ["O", 0.2801, 0.2948, 0.4794], ["O", 0.2558, 0.1359, 0.6977], ["O", 0.8153, 0.803, 0.5094], ["Y", 0.3833, 0.742, 0.0721], ["O", 0.4496, 0.849, 0.9184], ["Y", 0.383, 0.3418, 0.3202], ["O", 0.6932, 0.2566, 0.2538], ["Al", 0.1816, 0.0298, 0.9772], ["O", 0.8421, 0.9929, 0.8803], ["Al", 0.8117, 0.6542, 0.4799], ["Y", 0.3506, 0.5806, 0.6378], ["Y", 0.8259, 0.7906, 0.833], ["Y", 0.0548, 0.6144, 0.6909], ["O", 0.2022, 0.6848, 0.0359], ["Y", 0.1017, 0.0013, 0.6798], ["O", 0.3861, 0.3113, 0.8614], ["O", 0.9661, 0.2966, 0.2542], ["Y", 0.633, 0.4532, 0.5563], ["Y", 0.9266, 0.4269, 0.4112], ["Y", 0.4964, 0.6266, 0.3447], ["Y", 0.0844, 0.1489, 0.3676], ["O", 0.4628, 0.1623, 0.3735], ["O", 0.5172, 0.8219, 0.3835], ["O", 0.464, 0.6001, 0.9686], ["O", 0.2349, 0.6909, 0.7426], ["O", 0.4681, 0.732, 0.6619], ["O", 0.998, 0.8016, 0.7429], ["O", 0.7639, 0.2295, 0.7836], ["O", 0.9865, 0.003, 0.2559], ["O", 0.0083, 0.0427, 0.5203], ["O", 0.7549, 0.5934, 0.093], ["O", 0.5051, 0.4482, 0.4223], ["Y", 0.868, 0.9562, 0.4117], ["Al", 0.6874, 0.7296, 0.1033], ["O", 0.2845, 0.9814, 0.0822], ["O", 0.0618, 0.9469, 0.0331], ["Y", 0.6225, 0.8473, 0.5501], ["O", 0.7764, 0.3371, 0.5089], ["O", 0.2301, 0.8948, 0.5913], ["O", 0.2176, 0.2334, 0.2353], ["O", 0.936, 0.3535, 0.9843], ["Y", 0.6549, 0.168, 0.4313], ["Y", 0.145, 0.8962, 0.2105], ["O", 0.2118, 0.4231, 0.982], ["O", 0.3031, 0.777, 0.2527], ["O", 0.5253, 0.4916, 0.7159], ["O", 0.185, 0.4452, 0.6645], ["O", 0.0363, 0.5873, 0.8799], ["O", 0.6736, 0.8285, 0.984], ["O", 0.7499, 0.052, 0.5811], ["O", 0.5439, 0.9789, 0.1458], ["O", 0.0644, 0.5226, 0.1436], ["O", 0.6749, 0.9826, 0.3656], ["Y", 0.9221, 0.6553, 0.1829], ["Y", 0.9131, 0.182, 0.903], ["O", 0.5523, 0.2409, 0.6112], ["O", 0.7461, 0.6108, 0.8271], ["O", 0.5542, 0.7353, 0.181], ["O", 0.3302, 0.6492, 0.4545], ["Y", 0.3891, 0.1481, 0.5616], ["O", 0.0179, 0.1782, 0.7449], ["Y", 0.6904, 0.0437, 0.7635], ["Y", 0.3549, 0.8734, 0.7354], ["Y", 0.2026, 0.2831, 0.8063], ["Al", 0.8397, 0.2064, 0.2403], ["O", 0.8443, 0.5868, 0.3427], ["O", 0.667, 0.85, 0.7419], ["O", 0.2407, 0.0079, 0.3446], ["O", 0.2017, 0.945, 0.8481], ["Al", 0.1278, 0.5512, 0.0001], ["O", 0.1206, 0.4898, 0.4212], ["O", 0.9199, 0.7678, 0.0116], ["Y", 0.4087, 0.4243, 0.0231], ["Y", 0.1995, 0.6102, 0.2917], ["O", 0.9039, 0.5653, 0.5707]]}, "structure_after_r2scan": {"lattice_angstrom": [[11.439, 0.154, -0.113], [0.154, 11.206, -0.25], [-0.113, -0.25, 11.217]], "sites_fractional": [["Y", 0.3292, 0.8573, 0.4366], ["Y", 0.5571, 0.6707, 0.83], ["O", 0.4414, 0.2596, 0.1465], ["Al", 0.1653, 0.383, 0.5325], ["Al", 0.6057, 0.8851, 0.2606], ["O", 0.8161, 0.1425, 0.0987], ["Y", 0.8968, 0.2035, 0.6004], ["Al", 0.5569, 0.9339, 0.9802], ["O", 0.6104, 0.3626, 0.9818], ["O", 0.0457, 0.2915, 0.5031], ["Y", 0.3588, 0.0989, 0.2187], ["O", 0.5826, 0.0735, 0.9232], ["Y", 0.5529, 0.3084, 0.7936], ["Y", 0.7802, 0.4505, 0.9352], ["O", 0.1364, 0.1774, 0.9738], ["O", 0.3719, 0.5102, 0.2237], ["O", 0.4438, 0.953, 0.5835], ["Y", 0.6145, 0.2002, 0.0861], ["O", 0.7588, 0.8281, 0.2034], ["O", 0.8537, 0.1613, 0.3836], ["Y", 0.0966, 0.3264, 0.114], ["Y", 0.0892, 0.7902, 0.9041], ["Y", 0.8692, 0.9469, 0.0805], ["O", 0.6628, 0.655, 0.4766], ["O", 0.0567, 0.7426, 0.2808], ["O", 0.309, 0.3383, 0.5055], ["O", 0.2421, 0.1352, 0.6815], ["O", 0.821, 0.8154, 0.5096], ["Y", 0.3808, 0.752, 0.0719], ["O", 0.4478, 0.8447, 0.911], ["Y", 0.4045, 0.3505, 0.3376], ["O", 0.6848, 0.2651, 0.2608], ["Al", 0.1817, 0.0271, 0.9777], ["O", 0.8394, 0.9902, 0.8806], ["Al", 0.8182, 0.6681, 0.4667], ["Y", 0.3638, 0.5545, 0.619], ["Y", 0.8202, 0.7825, 0.8202], ["Y", 0.0663, 0.611, 0.6769], ["O", 0.2014, 0.6936, 0.0321], ["Y", 0.0998, 0.9965, 0.6733], ["O", 0.3837, 0.3034, 0.8584], ["O", 0.9605, 0.3038, 0.2523], ["Y", 0.671, 0.5003, 0.5895], ["Y", 0.9248, 0.4293, 0.4189], ["Y", 0.5029, 0.6266, 0.3439], ["Y", 0.075, 0.1451, 0.3608], ["O", 0.4622, 0.1649, 0.3836], ["O", 0.5133, 0.8271, 0.3747], ["O", 0.4542, 0.5976, 0.9698], ["O", 0.2444, 0.6774, 0.7251], ["O", 0.4772, 0.7118, 0.6595], ["O", 0.9933, 0.796, 0.737], ["O", 0.7662, 0.2485, 0.8072], ["O", 0.9806, 0.9982, 0.2517], ["O", 0.0081, 0.0473, 0.5145], ["O", 0.7599, 0.5891, 0.0751], ["O", 0.5234, 0.4606, 0.4499], ["Y", 0.8639, 0.9621, 0.4082], ["Al", 0.6872, 0.7245, 0.0985], ["O", 0.2822, 0.9739, 0.0847], ["O", 0.0571, 0.9555, 0.0281], ["Y", 0.62, 0.8515, 0.5431], ["O", 0.7751, 0.3463, 0.5268], ["O", 0.2161, 0.875, 0.5841], ["O", 0.2157, 0.2418, 0.2531], ["O", 0.9369, 0.3553, 0.9902], ["Y", 0.6566, 0.1788, 0.4425], ["Y", 0.1415, 0.8893, 0.2045], ["O", 0.2144, 0.4195, 0.9832], ["O", 0.2978, 0.7718, 0.2514], ["O", 0.5275, 0.4813, 0.7182], ["O", 0.1728, 0.4344, 0.6819], ["O", 0.0477, 0.5886, 0.8712], ["O", 0.6691, 0.8141, 0.9734], ["O", 0.7651, 0.064, 0.5803], ["O", 0.5416, 0.9752, 0.1397], ["O", 0.0786, 0.527, 0.1423], ["O", 0.6695, 0.9872, 0.3693], ["Y", 0.9264, 0.6498, 0.171], ["Y", 0.9187, 0.1752, 0.9134], ["O", 0.5586, 0.1869, 0.6383], ["O", 0.7365, 0.5927, 0.8007], ["O", 0.5565, 0.7308, 0.1757], ["O", 0.338, 0.6484, 0.4488], ["Y", 0.388, 0.1427, 0.567], ["O", 0.0149, 0.1747, 0.7516], ["Y", 0.6929, 0.0546, 0.7591], ["Y", 0.3458, 0.8499, 0.7269], ["Y", 0.1989, 0.2822, 0.8098], ["Al", 0.8319, 0.2185, 0.2411], ["O", 0.8566, 0.5893, 0.3342], ["O", 0.6663, 0.8606, 0.7345], ["O", 0.2342, 0.0102, 0.3431], ["O", 0.2008, 0.9413, 0.8442], ["Al", 0.1358, 0.5543, 0.9951], ["O", 0.1138, 0.5094, 0.4532], ["O", 0.9195, 0.7678, 0.0053], ["Y", 0.408, 0.4216, 0.0282], ["Y", 0.201, 0.6093, 0.3019], ["O", 0.8832, 0.5702, 0.5708]]}, "run_times": ["r²SCAN and HSE06 on the channel's crystal in our DFT code (8 atoms): 8 s on 16 vCPUs (Intel Xeon).", "melt, quench and vibrations of the glass with PET-MAD, 6 runs (100 atoms): 1,628 to 1,835 s each on 4 vCPUs (AMD EPYC, Intel Xeon).", "r²SCAN relaxation of the glass in our DFT code, 6 runs (100 atoms): 88 to 340 s each on 16 vCPUs (AMD EPYC, Intel Xeon).", "levels of the glass in our DFT code, once with HSE06 and twice with dielectric-dependent PBE0, 6 runs (100 atoms): 212 to 380 s each on 16 vCPUs (AMD EPYC, Intel Xeon).", "melt and quench of the insulator on the channel with PET-MAD, 10 runs (280 atoms): 792 to 1,312 s each on 16 vCPUs (AMD EPYC, Intel Xeon).", "r²SCAN relaxation of the stack in our DFT code, 10 runs (376 atoms): 216 to 580 s each on 16 vCPUs (AMD EPYC, Intel Xeon)."]}